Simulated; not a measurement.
{"formula": "HfAl2Si", "space_group": "Cmcm", "property": "Bader charges", "method": {"name": "r²SCAN, with Bader's analysis of the density", "program": "our DFT code", "known_error": "In our tests on over 100 crystals, our DFT code's and VASP's mean charges of an element differed by 0.01 e in the median, and by about 0.3 e at most, in perchlorates, where our DFT code's match a calculation with all the electrons."}, "notes": ["A Bader charge is not an oxidation state: in a salt it's usually smaller, and in an alloy it also counts how the atoms share the space.", "Our own script averages the atoms' charges, and gives any maximum of the density on a bond between two like atoms of a non-metal or metalloid to those atoms.", "Electrons between the atoms, as in an electride, count as an atom's unless the density has a maximum there.", "The values leave out spin–orbit coupling."], "values": {"mean_charges_e": {"Hf": 1.2, "Al": 0.87, "Si": -2.93}, "mean_basin_volumes_Å3": {"Hf": 15.7, "Al": 11.6, "Si": 26.4}}, "structure": {"cell": {"a": 3.747, "b": 9.376, "c": 7.433}, "sites": [["Hf", "4c", 0, 0.0584, 0.25], ["Al", "8f", 0, 0.3661, 0.0526], ["Si", "4c", 0, 0.7665, 0.25]], "relaxed_in": "r²SCAN", "starting_structure": "a calculated one from the Alexandria database"}, "ground_state": {"method": "r²SCAN", "program": "our DFT code", "energy_above_hull_meV_per_atom": 85, "magnetic_order": "none"}, "run_times": {"this_property": ["Our DFT code, r²SCAN single point with Bader charges (8 atoms, 800 k-points): 36 s on 4 vCPUs (AMD EPYC)."]}}